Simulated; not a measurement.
{"formula": "Sr2CuZrS5", "space_group": "Cmc2_1", "property": "band gap", "method": {"name": "HSE06, without phonons or spin–orbit coupling", "program": "dft", "known_error": "In our tests HSE06 closed several narrow gaps, of up to 0.3 eV, and an optical one of 0.75 eV. A zero can also be false where the real crystal has a lower symmetry."}, "notes": ["The calculation keeps the crystal's symmetry, so it could miss a gap that needs orbitals or charges to order, or atoms to pair."], "structure": {"cell": {"a": 3.849, "b": 17.253, "c": 12.12}, "sites": [["Sr", "4a", 0, 0.1155, 0], ["Sr", "4a", 0, 0.1232, 0.3617], ["Cu", "4a", 0, 0.4413, 0.2513], ["Zr", "4a", 0, 0.1999, 0.6707], ["S", "4a", 0, 0.0474, 0.657], ["S", "4a", 0, 0.296, 0.0273], ["S", "4a", 0, 0.3058, 0.3165], ["S", "4a", 0, 0.3457, 0.6783], ["S", "4a", 0, 0.5002, 0.4146]], "relaxed_in": "r²SCAN", "starting_structure": "a calculated one from the Alexandria database"}, "values": {"band_gap_eV": 0.0}, "ground_state": {"method": "r²SCAN", "program": "dft", "energy_above_hull_meV_per_atom": 44, "band_gap_eV": 0.0, "magnetic_order": "none"}, "run_times": {"this_property": ["HSE06 single point with band energies (18 atoms, 81 k-points, bands at 9 k-points): 9.2 min on 32 vCPUs (AMD EPYC).", "HSE06 single point (18 atoms, 81 k-points): 2.6 min on 32 vCPUs (AMD EPYC).", "Together these used 6.3 vCPU-hours."]}}